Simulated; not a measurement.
{"formula": "Zr3SiO8", "space_group": "I-42m", "property": "point defect", "of": {"defect": "interstitial Zr"}, "method": {"name": "r²SCAN supercell at one k-point, searched from several starting structures in PBEsol, corrected for its size, and set against HSE06's band edges", "program": "VASP 6.6.1, with our DFT code for the band edges and the permittivity, and pydefect 0.10.1 for the correction", "known_error": "This sort of defect wasn't checked systematically, but donors' levels deeper than 0.1 eV were 0.4 eV from measured ones on average, and anion vacancies' 0.6 eV; formation energies were 0.5 eV off for Schottky and Frenkel pairs, nearly all in halides, and a like calculation of neutral oxygen vacancies was 0.8 eV off."}, "notes": ["Charges from +5 to 0 were calculated, in a supercell of 96 atoms whose images lie 9.9 Å apart. There, at one mean-value k-point, away from Γ, VASP relaxed 14 defect structures with PBEsol, and then, with r²SCAN, the best at each charge that the defect held. A relaxation stops, often at its first step in the second functional, once it is predicted to gain under 4 meV more in the first or 8 meV in the second, and that gain is counted. One that runs out of steps may have up to 50 meV left. The size correction (after Kumagai and Oba) uses a static permittivity of 16 to 24 by axis.", "The remaining notes are on the crystal's structure and ground state.", "The gap in r²SCAN is typically 20 to 30% too narrow, by our tests."], "caution": "Some of these results are doubtful; see the notes after them.", "structure": {"cell": {"a": 4.966, "c": 10.455}, "sites": [["Zr", "2a", 0, 0, 0], ["Zr", "4d", 0, 0.5, 0.25], ["Si", "2b", 0, 0, 0.5], ["O", "8i", 0.1893, 0.1893, 0.1613], ["O", "8i", 0.201, 0.201, 0.4161]], "relaxed_in": "r²SCAN", "starting_structure": "a calculated one from the Open Quantum Materials Database"}, "values": {"host_band_gap_eV": 5.66, "stable_charges": [5, 4, 2, 1, 0], "further_charges_may_be_stable": true, "transition_levels": [{"charges": "+5/+4", "above_valence_band_eV": 0.35, "below_conduction_band_eV": 5.31}, {"charges": "+4/+2", "above_valence_band_eV": 3.31, "below_conduction_band_eV": 2.35}, {"charges": "+2/+1", "above_valence_band_eV": 4.66, "below_conduction_band_eV": 0.99}, {"charges": "+1/0", "above_valence_band_eV": 4.83, "below_conduction_band_eV": 0.82}], "formation_energy_with_fermi_level_at_valence_band_top_eV": {"+5": -10.37, "+4": -10.02, "+3": -6.45, "+2": -3.4, "+1": 1.26, "0": 6.1}, "formation_energy_with_fermi_level_in_mid_gap_eV": 1.29, "growth_for_these_energies": {"favours_the_defect": "most", "chemical_potentials_from_elements_at_0_K_eV": {"Zr": -1.94}, "in_equilibrium_with": ["the phases into which the crystal would decompose, in its place", "solid ZrO₂ from the Materials Project", "solid ZrSi from the Materials Project"]}, "opposite_growth": {"chemical_potentials_from_elements_at_0_K_eV": {"Zr": -9.03}, "in_equilibrium_with": ["the phases into which the crystal would decompose, in its place", "O₂ gas at 1000 K and 1 bar", "solid ZrSiO₄ from the Materials Project"], "adds_to_formation_energy_eV": 7.09}, "unpaired_electrons": {"+5": 1, "+4": 0, "+2": 0, "+1": 1, "0": 0}, "capture_of_a_carrier": {"charge_before": 2, "captures": "hole", "zero_phonon_line_eV": 3.05, "relaxation_energy_eV": 0.61, "mean_phonon_energy_meV": 73, "huang_rhys_factor": 8.4, "classical_barrier_to_nonradiative_capture_eV": 2.42, "emission_peak_if_radiative_eV": 2.43, "emission_width_at_300_K_eV": 0.53}}, "ground_state": {"method": "r²SCAN", "program": "our DFT code", "energy_above_hull_meV_per_atom": 47, "magnetic_order": "none"}, "notes_on_the_results": {"notes": ["Aligned by the mean electrostatic potential, HSE06's valence-band top lies 0.76 eV below r²SCAN's, and its conduction-band bottom 0.37 eV above r²SCAN's, whose gap is 4.53 eV with the supercell's settings. Unless it is said below, a deep level stays put while those edges move, so its depth changes by that edge's shift.", "The level (+4/+2) takes more than one electron at once (negative U), and there the charge +3 lies 0.26 eV higher.", "At a charge of +4, it has 6 O at 1.94 to 2.32 Å, and one Si atom has moved 1.8 Å away from it. At a charge of +5, with one unpaired electron and 77% of the atoms' spin on two O, it has 7 O at 1.91 to 2.32 Å, and one Si atom has moved 1.8 Å away from it. At a charge of +2, it has 8 O at 2.15 to 2.31 Å. At a charge of +1, with one unpaired electron and 62% of the atoms' spin on three Zr, it has 8 O at 2.16 to 2.38 Å. At a charge of 0, it has 8 O at 2.17 to 2.44 Å.", "These energies put the crystal 47 meV per atom above its competing phases of other formulas, so it is taken as level with them, which narrows the chemical potentials' range or fixes them. From its element at 0 K, whatever else that would form, it costs 1.94 eV less.", "At a charge of +2 the defect can capture a hole from the valence-band top, which frees 3.05 eV. The atoms then move, by 1.2 amu^½ Å in mass-weighted distance, and give 0.61 eV to phonons, so the emission peaks at 2.43 eV. Of that relaxation, 0.32 eV is the correction for the cell's size, mostly for the ions' polarisation beyond it. The motion and its forces are only those within the cell. By the forces that set off that motion, the phonons' mean energy is 73 meV, and so the Huang–Rhys factor is 8.4. That makes the band 0.50 eV wide at half its height in the cold, and 0.53 eV at 300 K. The two states' parabolas cross 2.4 eV up, which is the classical barrier to capture without light. Any error in HSE06's gap passes into these energies. This capture is at the level (+3/+2), 3.05 eV above the valence-band top and 2.61 eV below the conduction-band bottom. That isn't among the levels above, since the state at a charge of +3 misses being stable by 0.26 eV where it comes nearest. In that state, with one unpaired electron and 47% of the atoms' spin on one Zr, it has 8 O at 2.12 to 2.30 Å. Stiff modes rule the phonons' mean energy, so the Huang–Rhys factor is a lower bound. The hole is taken from its band's edge, though by this method it first traps itself in this crystal, by 0.48 eV, which would lower the zero-phonon line by as much. In our tests in GaN, this method's emission peaks were 0.15 to 0.9 eV too low.", "Where Zr has a partly filled d or f shell, its levels are less sure, since r²SCAN misplaces such a shell. No run was made at a negative charge, since the search stops where PBEsol shows no level of the defect's own for more electrons, so such a state isn't ruled out. At a charge of +5 the correction for the cell's size is 2.8 eV. It takes the charge as a point, and hasn't been tested here at so high a charge, so what rests on that state is less sure than usual.", "O₂ is taken as no richer than at 1000 K and 1 bar, and all else is at 0 K. With the Fermi level less than 2.50 eV above the valence-band top its energy is below zero, so it would form until it had pushed the Fermi level back.", "The size correction reaches 2.8 eV, so the energy at a charge of +5, +4 and +3 is less sure. The level (+5/+4) lies inside r²SCAN's own valence band, and would leave the gap if it moved with that edge to HSE06's. By this method, the last hole at a charge of +5 is bound hardly more deeply, if at all, than one that traps itself in the perfect crystal, which gains 0.48 eV with its self-interaction avoided. So it may belong or pass to the host, and that charge may not be stable. The charge +1 is stable by only 0.09 eV, which is within this method's error, so it may not be stable at all. Each charge's spin was chosen in PBEsol, at a k-point that splits degenerate levels, so a higher one may be the true one. Only its likeliest places were calculated, so a lower one may have been missed. Only the nearest neighbours are listed, so longer bonds may be left out. HSE06 often makes so wide a gap too narrow, by a few tenths of an eV or, in the widest, by over 2 eV, so levels may lie further from one edge or both than is given, and one just inside the true gap may be missed. The edges' error also passes into the formation energies of charged states, and of those with a shallow or localised carrier."]}, "run_times": {"this_property": ["Our DFT code, r²SCAN single point (12 atoms, 75 k-points): 5 s on 4 vCPUs (Intel Xeon 6975P-C).", "Our DFT code, HSE06 single point with band energies (12 atoms, 75 k-points, bands at 4 k-points): 84 s on 16 vCPUs (AMD EPYC).", "Our DFT code, r²SCAN single point with band energies (12 atoms, 147 k-points, bands at 4 k-points): 6 s on 4 vCPUs (Intel Xeon 6975P-C).", "Our DFT code, r²SCAN DFPT Γ-point phonons, permittivity and Born charges with their ground state (12 atoms, 75 k-points, further k-points of its own for the field's response): 13 s on 16 vCPUs (AMD EPYC).", "pydefect, finite-size charge corrections, 19 runs: 2 to 3 s each on 4 vCPUs, summing to 50 s.", "Its runs, timed or not, include those on the perfect crystal, and any on an element, but not those behind its hull of competing phases."]}}